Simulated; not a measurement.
{"material": "Two layers of GaSe-type In₂SSe (S–In–In–Se from the bottom), parallel", "series": ["One layer on GaSe-type In₂SSe (S–In–In–Se from the bottom), parallel, on a common lattice: the upper layer changes", "GaSe-type In₂SSe (S–In–In–Se from the bottom) on one layer, parallel, on a common lattice: the lower layer changes"], "method": "Plane-wave PAW DFT in VASP, with static nuclei and a dipole correction, for a free-standing stack. It's relaxed in r²SCAN+rVV10 at 380 eV and 12×12 k-points, and again in each of rev-vdW-DF2, optB86b-vdW and LDA, on that method's own lattice. The lattice is the lone layer's. HSE06-D3(BJ) gives single points on the r²SCAN+rVV10 structures, at 350 eV and 6×6 k-points. Levels are generalised Kohn–Sham ones, on the mesh and the lines of symmetry, or for HSE06 on its mesh and at the main method's edges and valleys. Spin–orbit coupling is left out unless it's named, and starts with spin were tried in r²SCAN+rVV10. Each layer's type of structure is assumed, and it may never have been made in that form. The whole upper layer is shifted along the cell's long diagonal, and at each shift only its mean place in the plane is held. Each stacking keeps its symmetry, which in the hollows is threefold. Barriers and stresses are read from a Fourier series through those energies and slopes. Real bilayers switch by moving their walls, so the barrier gives no coercive field. The FFT grids are set by hand, so that compared runs share them, and VASP warns wherever one is under its accurate size.", "definitions": "In the eclipsed stacking the facing anions lie over each other, and the hollow ones are a third and two thirds of the cell's long diagonal from it. A stacking's letters are its planes' sites from the bottom, with capitals for the anions and a space between layers. Two layers are parallel if the sites run the same way from the first plane of each to its second. The binding energy is against the layers alone on the same lattice, per area of one interface, and a spacing is between the facing planes of atoms. The potential's step is the electrostatic potential in the vacuum above less that below, and so is positive where the dipole points up. An electron's vacuum level is that much higher below than above. The polarisation is the dipole per area, which is ε₀ times the step. The moved electrons are those that cross the middle of a gap as the layers are put together.", "known_errors": ["Against measurements, r²SCAN+rVV10's mean absolute error, as a share of their mean, is 16% for the steps of BN's and four dichalcogenides' parallel stacks of 2 to 6 layers (chiefly Wang et al., arXiv:2108.07659, and Cao et al., arXiv:2407.20303; 14 values, mostly too low; 18% in changes between like cases, with 13 of 16 the right way; mark met); 2.8% for a BN bilayer's steps up to 1.7 GPa (arXiv:2609.30491; 5 values, mostly too high; 13% in changes between like cases, with 10 of 10 the right way; mark met); 6% for the splittings at K between the layers of WSe₂ (2 values; 36% in changes between like cases, with 1 of 1 the right way; mark met); 7% for bilayers' shear modes (10 values, mostly too low; 29% in changes between like cases, with 4 of 4 the right way; mark met); 6% for their breathing modes (7 values, mostly too low; 48% in changes between like cases, with 5 of 5 the right way; mark met); 51% for a shear wall's width in WS₂ (Weston et al., arXiv:1911.12664, who don't define it; 1 value, too high; mark missed); 0.3% for hexagonal layers' lattice constants, against their bulk crystals' (11 values, mostly too high; 2.2% in changes between like cases, with 53 of 53 the right way; mark met); 1.6% for the distances between layers' middles, against their bulk crystals' (13 values, mostly too high; 3.4% in changes between like cases, with 67 of 67 the right way; mark met). The marks are our own, and were set beforehand.", "Barriers and binding energies weren't checked against measurements. In an early sample of these bilayers, the bridge's energy differs from the RPA's by 6% (40 cases, and 30% at worst) in r²SCAN+rVV10, and by 77% (40 cases, mostly above, and 124% at worst) in HSE06-D3(BJ). Neither the RPA nor HSE06-D3(BJ) has its own spacings, on which that energy depends steeply.", "The LDA has no long-range dispersion. Its binding energies in an early sample of bilayers differ from r²SCAN+rVV10's by 34% (144 cases, mostly below, and 50% at worst).", "In an early sample, Quantum ESPRESSO differs from VASP by 7% (47 cases, mostly below, and at worst −9.9 against +1.9 mV) in the step, and 11% (56 cases, mostly below, and 18% at worst) in the bridge's energy. Each such percentage is the sum of the differences' sizes over the sum of the values'. A later case can differ by more than the sample's worst.", "A Janus layer's own step differs between the codes through Quantum ESPRESSO's potentials, which were made for PBE. In one MoSSe layer its step is 11% under VASP's with PseudoDojo's and 5% over with SG15's, while harder potentials move VASP's by under 2%.", "Band edges and gaps weren't checked against measurements. These methods' gaps, HSE06's included, are usually under a free layer's quasiparticle gap."], "layers_from_the_bottom": [{"layer": "GaSe-type In₂SSe (S–In–In–Se from the bottom)", "structure": "of GaSe's type", "r²SCAN+rVV10": {"own_lattice_constant_A": 3.93, "strain_percent": 0.0, "size_of_its_own_step_V": 0.173}}], "symmetry": "The two hollow stackings aren't related by symmetry, so they can differ in energy, and their dipoles needn't be opposite.", "lattice_constant_A": {"r²SCAN+rVV10": 3.93, "rev-vdW-DF2": 3.957, "optB86b-vdW": 3.945, "LDA": 3.877}, "binding_energy_in_the_lower_hollow_meV_per_A2": {"r²SCAN+rVV10": 14.98, "LDA": 10.03}, "stackings": {"first hollow": {"sites": "AbbA BccB", "spacing_A": {"r²SCAN+rVV10": 3.068, "rev-vdW-DF2": 2.964, "optB86b-vdW": 2.967, "LDA": 2.831}, "potential's_step_mV": {"r²SCAN+rVV10": 323.7, "rev-vdW-DF2": 395.1, "optB86b-vdW": 400.9, "LDA": 332.4, "HSE06-D3(BJ)": 352.3}, "upward_force_left_on_the_upper_layer_eV_per_A_per_cell": {"HSE06-D3(BJ)": -0.083}, "electrons_moved_up_1e12_per_cm2": {"r²SCAN+rVV10": [0.96]}, "shear_mode_of_rigid_layers_per_cm": {"r²SCAN+rVV10": 13.8, "rev-vdW-DF2": 14.3, "optB86b-vdW": 14.3, "LDA": 15.4}, "breathing_mode_of_rigid_layers_per_cm": {"r²SCAN+rVV10": 24.3, "rev-vdW-DF2": 24.7, "optB86b-vdW": 24.8, "LDA": 25.9}, "gap_eV": {"r²SCAN+rVV10": 1.645, "rev-vdW-DF2": 1.065, "rev-vdW-DF2 with spin–orbit coupling": 1.048, "optB86b-vdW": 1.141, "LDA": 1.191, "HSE06": 2.035}, "valence_and_conduction_edges_against_the_vacuum_above_eV": {"r²SCAN+rVV10": [-5.987, -4.341], "rev-vdW-DF2": [-5.854, -4.79], "rev-vdW-DF2 with spin–orbit coupling": [-5.828, -4.78], "optB86b-vdW": [-5.83, -4.689], "LDA": [-5.831, -4.64], "HSE06": [-6.221, -4.186]}, "their_places": {"r²SCAN+rVV10": ["0.19 of the way from Γ to K, with 61% and 39% on the layers from the bottom", "Γ, with 33% and 67% on the layers from the bottom"], "rev-vdW-DF2 with spin–orbit coupling": ["0.19 of the way from Γ to K, with 61% and 39% on the layers from the bottom", "Γ, with 34% and 66% on the layers from the bottom"], "HSE06": ["0.19 of the way from Γ to K, with 62% and 38% on the layers from the bottom", "Γ, with 33% and 67% on the layers from the bottom"]}}, "second hollow": {"sites": "AbbA CaaC", "energy_over_the_first_hollow_meV_per_cell": {"r²SCAN+rVV10": 1.19, "optB86b-vdW": 2.91, "LDA": 2.71, "HSE06-D3(BJ)": 1.66}, "spacing_A": {"r²SCAN+rVV10": 3.082, "rev-vdW-DF2": 2.988, "optB86b-vdW": 2.993, "LDA": 2.853}, "potential's_step_mV": {"r²SCAN+rVV10": 301.6, "rev-vdW-DF2": 387.6, "optB86b-vdW": 395.0, "LDA": 333.2, "HSE06-D3(BJ)": 326.2}, "upward_force_left_on_the_upper_layer_eV_per_A_per_cell": {"HSE06-D3(BJ)": -0.087}, "electrons_moved_up_1e12_per_cm2": {"r²SCAN+rVV10": [0.84]}, "shear_mode_of_rigid_layers_per_cm": {"r²SCAN+rVV10": 13.5, "rev-vdW-DF2": 13.6, "optB86b-vdW": 13.6, "LDA": 14.7}, "breathing_mode_of_rigid_layers_per_cm": {"r²SCAN+rVV10": 24.4, "rev-vdW-DF2": 24.6, "optB86b-vdW": 24.6, "LDA": 25.8}, "gap_eV": {"r²SCAN+rVV10": 1.652, "rev-vdW-DF2": 1.073, "rev-vdW-DF2 with spin–orbit coupling": 1.059, "optB86b-vdW": 1.151, "LDA": 1.196, "HSE06": 2.042}, "valence_and_conduction_edges_against_the_vacuum_above_eV": {"r²SCAN+rVV10": [-6.005, -4.353], "rev-vdW-DF2": [-5.868, -4.795], "rev-vdW-DF2 with spin–orbit coupling": [-5.845, -4.785], "optB86b-vdW": [-5.844, -4.693], "LDA": [-5.842, -4.646], "HSE06": [-6.243, -4.2]}, "their_places": {"r²SCAN+rVV10": ["0.19 of the way from Γ to K, with 58% and 42% on the layers from the bottom", "Γ, with 38% and 62% on the layers from the bottom"], "rev-vdW-DF2 with spin–orbit coupling": ["0.19 of the way from Γ to K, with 60% and 40% on the layers from the bottom", "Γ, with 38% and 62% on the layers from the bottom"], "HSE06": ["0.19 of the way from Γ to K, with 59% and 41% on the layers from the bottom", "Γ, with 38% and 62% on the layers from the bottom"]}}, "bridge": {"sites": "midway between the hollows", "energy_over_the_first_hollow_meV_per_cell": {"r²SCAN+rVV10": 19.4, "LDA": 21.87, "HSE06-D3(BJ)": 28.43}, "spacing_A": {"r²SCAN+rVV10": 3.208, "LDA": 2.999}, "potential's_step_mV": {"r²SCAN+rVV10": 329.3, "LDA": 355.9, "HSE06-D3(BJ)": 355.6}, "upward_force_left_on_the_upper_layer_eV_per_A_per_cell": {"HSE06-D3(BJ)": -0.08}}, "eclipsed": {"sites": "AbbA AbbA", "energy_over_the_first_hollow_meV_per_cell": {"r²SCAN+rVV10": 85.23, "optB86b-vdW": 91.26, "LDA": 79.01, "HSE06-D3(BJ)": 131.05}, "spacing_A": {"r²SCAN+rVV10": 3.824, "rev-vdW-DF2": 3.721, "optB86b-vdW": 3.709, "LDA": 3.656}, "potential's_step_mV": {"r²SCAN+rVV10": 371.6, "rev-vdW-DF2": 467.7, "optB86b-vdW": 473.5, "LDA": 416.6, "HSE06-D3(BJ)": 396.2}, "upward_force_left_on_the_upper_layer_eV_per_A_per_cell": {"HSE06-D3(BJ)": -0.073}}}, "sliding_between_the_hollows": {"change_in_the_step_from_the_first_to_the_second_mV": {"r²SCAN+rVV10": -22.1, "rev-vdW-DF2": -7.6, "optB86b-vdW": -5.9, "LDA": 0.8, "HSE06-D3(BJ)": -26.1}, "half_the_change_in_polarisation_pC_per_m": {"r²SCAN+rVV10": 0.098, "rev-vdW-DF2": 0.033, "optB86b-vdW": 0.026, "LDA": 0.004, "HSE06-D3(BJ)": 0.115}, "methods_agree_on_that_change's_sign": "too small to tell in some", "methods_agree_on_the_lower_hollow": "yes", "barrier_from_the_lower_hollow_meV_per_cell": {"r²SCAN+rVV10": 19.4, "LDA": 21.87}, "barrier_from_the_lower_hollow_meV_per_A2": {"r²SCAN+rVV10": 1.451, "LDA": 1.68}, "barrier_from_the_higher_hollow_meV_per_cell": {"r²SCAN+rVV10": 18.22, "LDA": 19.16}, "largest_shear_stress_out_of_the_lower_hollow_MPa": {"r²SCAN+rVV10": 321.0, "optB86b-vdW": 340.0, "LDA": 382.0}}, "r²SCAN+rVV10_along_the_long_diagonal": {"shift_from_the_eclipsed_stacking_A": [0.0, 1.134, 2.269, 2.836, 3.403, 3.97, 4.538, 5.672], "energy_meV_per_cell": [85.23, 55.05, 0.0, 10.98, 19.4, 11.57, 1.19, 55.02], "spacing_A": [3.824, 3.5, 3.068, 3.144, 3.208, 3.154, 3.082, 3.501], "potential's_step_mV": [371.6, 356.8, 323.7, 329.8, 329.3, 314.0, 301.6, 350.7]}, "second_code": {"method": "rev-vdW-DF2 in Quantum ESPRESSO, with PseudoDojo's norm-conserving potentials at 90 Ry, on VASP's structures", "bridge's_energy_over_the_first_hollow_meV_per_cell": {"Quantum ESPRESSO": 19.26}, "first_hollow's_step_mV": {"VASP": 395.1, "Quantum ESPRESSO": 267.0}}, "r²SCAN+rVV10_structure_in_the_first_hollow": {"cell_A": [[3.4033, -1.9649, 0.0], [3.4033, 1.9649, 0.0], [0.0, 0.0, 28.0]], "fractional_positions": {"S": "0.0000 0.0000 0.2577; 0.3333 0.3333 0.5548", "In": "0.3333 0.3333 0.2984; 0.3333 0.3333 0.3981; 0.6667 0.6667 0.5955; 0.6667 0.6667 0.6951", "Se": "0.0000 0.0000 0.4452; 0.3333 0.3333 0.7423"}}, "run_times": ["rev-vdW-DF2 single point in Quantum ESPRESSO, 3 runs (8 atoms): 369 to 375 s each on 16 vCPUs (AMD EPYC, Intel Xeon)."]}